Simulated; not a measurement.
{"formula": "Li4CrSbO6", "space_group": "C2", "property": "refractive index and optical absorption", "method": {"name": "r²SCAN+U by independent particles, moved to HSE06's gap, without excitons, local fields, phonons or spin–orbit coupling", "program": "dft", "known_error": "We have no test on magnets, and in our tests on 54 other crystals with direct gaps over 1.2 eV, it missed the refractive index measured below the gap by 3% on average."}, "notes": ["In a magnet one shift for all transitions is crude, and those within an ion's own shell, which colour many such crystals, are missing. If p, d or f levels of Sb form a band edge, spin–orbit coupling mixes them, which can brighten a weak or forbidden transition, though not one that parity forbids.", "The onsets share the error of HSE06's gap. In our tests on 44 magnetic insulators of 3d metals, HSE06 missed the measured gap, mostly an edge of absorption, by 0.7 eV on average, and was usually too wide.", "The remaining notes are on the crystal's structure and ground state.", "In our tests on oxides, the gap in r²SCAN with a U missed measured ones by 0.5 eV on average, and was about as often too wide as too narrow.", "r²SCAN+U can choose the wrong magnetic order, or give one to a crystal that really has none."], "values": {"refractive_index_at_long_wavelengths": 1.87, "electronic_permittivity": 3.48, "refractive_index_at_589_nm": 1.89, "refractive_index_at_589_nm_by_polarisation": {"perpendicular to the ab plane": 1.85, "at 5° from b": 1.92, "at 5° from a": 1.92}, "birefringence_at_long_wavelengths": 0.068, "birefringence_at_589_nm": 0.075, "abbe_number": 43, "onset_of_direct_absorption_at_1_per_μm_eV": 5.3, "onset_above_band_gap_eV": 0.36, "onset_of_direct_absorption_at_10_per_μm_eV": 5.58, "direct_absorption_at_589_nm_per_μm": 0, "efficiency_of_an_ideal_solar_cell_0.5_μm_thick_by_direct_absorption_percent": 0.0}, "structure": {"cell": {"a": 5.131, "b": 8.875, "c": 5.121, "beta": 109.59}, "sites": [["Li", "2a", 0, 0, 0], ["Li", "2a", 0, 0.3186, 0], ["Li", "2a", 0, 0.6728, 0], ["Li", "2b", 0, 0.1613, 0.5], ["Cr", "2b", 0, 0.8293, 0.5], ["Sb", "2b", 0, 0.4952, 0.5], ["O", "4c", 0.2235, 0.661, 0.7329], ["O", "4c", 0.2455, 0.4857, 0.272], ["O", "4c", 0.2475, 0.8391, 0.2695]], "relaxed_in": "r²SCAN+U (U = 1 eV on Cr)", "starting_structure": "a calculated one from the Open Quantum Materials Database"}, "ground_state": {"method": "r²SCAN+U", "program": "dft", "energy_above_hull_meV_per_atom": 0, "magnetic_order": "antiferromagnetic"}, "notes_on_the_results": {"notes": ["Every transition is moved up by 1.28 eV, which makes the least direct gap 4.99 eV, as in HSE06. The band gap in HSE06 is 4.94 eV, and without phonons nothing is absorbed between the two.", "The transition across r²SCAN+U's least direct gap is forbidden or nearly so: its Kane energy 2|p|²/m is under 0.01 eV. The first transition at that point whose mean Kane energy is 1 eV or more lies 1.35 eV higher.", "Direct absorption that is under 1 per μm, but can still matter in a thick piece, begins at the least direct gap of 4.99 eV.", "The polarisations' onsets lie close together: their spread, from where one reaches 1 per μm to where all do, is 0.07 eV.", "Up to 12 eV, the mean ε₂, smoothed by 0.1 eV, has peaks of 0.72 at 5.7 eV, 4.3 at 7.0 eV and 5.0 at 8.2 eV."]}, "run_times": {"this_property": ["HSE06 single point with band energies (24 atoms, 32 k-points, bands at 5 k-points, spin-polarised): 44 s on 16 vCPUs (Intel Xeon 6975P-C).", "r²SCAN+U single point with independent-particle optics (24 atoms, 180 k-points, 90-point k-mesh for the optics, 143 bands, k·p interpolation between the k-points, spin-polarised): 1.9 min on 16 vCPUs (Intel Xeon).", "r²SCAN+U single point with independent-particle optics (24 atoms, 180 k-points, 1 k-point for the optics, 46 empty bands, spin-polarised): 2.2 min on 16 vCPUs (Intel Xeon).", "Together these used 77 vCPU-minutes."]}}